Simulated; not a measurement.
{"formula": "Li2LaPrO2Te2", "space_group": "P4mm", "property": "band gap", "method": {"name": "HSE06, without phonons or spin–orbit coupling, but for the values that name the coupling", "program": "our DFT code", "known_error": "In our tests on six semiconductors with 4f electrons in the core, HSE06's gap was narrower than the measured one, mostly an edge of absorption, by 0.35 eV on average and by up to 0.6."}, "notes": ["HSE06's band edges were sought on its k-mesh, at points where the ground state's bands lie at or near their edges, and where its own levels pointed to a narrower gap. So a place that symmetry doesn't fix is usually taken from those bands, and is only rough.", "Real 4f levels can lie within the gap, and absorb light below it.", "Coordinates of k are in the reciprocal axes of the conventional cell.", "The remaining notes are on the crystal's structure and ground state.", "Pr is calculated as trivalent, with its 4f electrons held in the core, so their moment and levels are left out. Its PAW file is pslibrary's, regenerated with an added f projector that was set by agreement with VASP.", "Pr's filled 4f level can really lie above the anions' bands, and narrow the gap greatly. Pr₂O₃'s measured optical gap is 3.9 eV (quoted by Boust et al., arXiv:2110.00400), while in our test HSE06 gave 5.3 with Pr's 4f shell frozen.", "The ground state's values with spin–orbit coupling are our DFT code's without it, plus the changes that VASP finds in r²SCAN, since our DFT code can't add it with our PAW files that hold 4f electrons in the core."], "caution": "The crystal's structure or ground state is in some doubt; see the notes after the results.", "structure": {"cell": {"a": 4.213, "c": 9.69}, "sites": [["Li", "2c", 0.5, 0, 0], ["La", "1a", 0, 0, 0.3827], ["Pr", "1b", 0.5, 0.5, 0.6195], ["O", "2c", 0.5, 0, 0.5012], ["Te", "1a", 0, 0, 0.8168], ["Te", "1b", 0.5, 0.5, 0.1806]], "relaxed_in": "r²SCAN", "starting_structure": "a calculated one from the Open Quantum Materials Database"}, "values": {"band_gap_eV": 2.76, "gap_type": "indirect", "valence_top_at": "near k = (0.19, 0, 0)", "conduction_bottom_at": "M", "least_direct_gap_eV": 3.05, "least_direct_gap_at": "Γ", "band_gap_with_spin_orbit_eV": 2.48, "least_direct_gap_with_spin_orbit_eV": 2.79}, "ground_state": {"method": "r²SCAN", "program": "our DFT code", "energy_above_hull_meV_per_atom": 3, "band_gap_eV": 2.41, "band_gap_with_spin_orbit_eV": 2.14, "magnetic_order_without_4f_moments": "none"}, "notes_on_the_results": {"notes": ["The gap with spin–orbit coupling is HSE06's, less the 0.28 eV that the coupling takes from the gap in VASP's r²SCAN on this structure. That is only an estimate, and may be too wide, since VASP's band edges weren't searched for. The least direct gap with it is estimated in the same way. The coupling can't be added in our DFT code, since our PAW files with 4f electrons in the core are only scalar-relativistic.", "The remaining notes are on the crystal's structure and ground state.", "The ground state's band edges weren't searched for again with spin–orbit coupling, so its gap with that may be too wide."]}, "run_times": {"this_property": ["Our DFT code, HSE06 single point with band energies (8 atoms, 64 k-points, bands at 2 k-points): 67 s on 16 vCPUs (Intel Xeon)."]}}